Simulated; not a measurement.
{"formula": "RbFe3(SeO4)2(OH)6", "space_group": "R-3m", "property": "Bader charges", "method": {"name": "r²SCAN+U (U = 2.5 eV on Fe), with Bader's analysis of the density", "program": "our DFT code", "known_error": "In our tests on over 100 crystals, our DFT code's and VASP's mean charges of an element differed by 0.01 e in the median, and by about 0.3 e at most, in perchlorates, where our DFT code's match a calculation with all the electrons."}, "notes": ["Sites are numbered by element in the order of the structure's list, and are given only where an element's atoms differ by 0.05 e or more.", "A Bader charge is not an oxidation state: in a salt it's usually smaller, and in an alloy it also counts how the atoms share the space.", "Our own script averages the atoms' charges, and gives any maximum of the density on a bond between two like atoms of a non-metal or metalloid to those atoms.", "The remaining notes are on the crystal's structure and ground state.", "In our tests on oxides, the gap in r²SCAN with a U missed measured ones by 0.5 eV on average, and was about as often too wide as too narrow.", "r²SCAN+U can choose the wrong magnetic order, or give one to a crystal that really has none."], "caution": "The crystal's structure or ground state is in some doubt; see the notes after the results.", "values": {"mean_charges_e": {"Rb": 0.89, "Fe": 2.01, "H": 0.61, "Se": 2.99, "O": -1.19}, "charges_of_unlike_sites_e": {"O1": -1.1, "O2": -1.14, "O3": -1.26}, "mean_basin_volumes_Å3": {"Rb": 21.9, "Fe": 7.6, "H": 2.1, "Se": 8.4, "O": 15.2}}, "structure": {"cell": {"a": 7.447, "c": 17.937}, "sites": [["Rb", "3a", 0, 0, 0], ["Fe", "9d", 0.5, 0, 0.5], ["H", "18h", 0.1392, 0.8608, 0.55], ["Se", "6c", 0, 0, 0.3089], ["O", "6c", 0, 0, 0.3998], ["O", "18h", 0.1204, 0.8796, 0.7227], ["O", "18h", 0.1265, 0.8735, 0.1408]], "relaxed_in": "r²SCAN+U (U = 2.5 eV on Fe)", "starting_structure": "a measured one from the Crystallography Open Database"}, "ground_state": {"method": "r²SCAN+U", "program": "our DFT code", "energy_above_hull_meV_per_atom": 0, "magnetic_order": "ferrimagnetic", "kind_of_order_is_decided_in_this_method": false}, "notes_on_the_results": {"notes": ["The remaining notes are on the crystal's structure and ground state.", "The magnetic order is undecided, since the lowest states are too close to rank with confidence.", "The gap depends on the order: in r²SCAN+U and on the same k-points, another state, with opposed spins and no net moment, has a gap that is 0.34 eV wider.", "A non-collinear magnetic order, of which none was calculated, is likely to be lower.", "In its magnetic order, a distortion shifts atoms by up to 0.01 Å, which is averaged out in the structure that is given."]}, "run_times": {"this_property": ["Our DFT code, r²SCAN+U single point with Bader charges (26 atoms, 6×6×6 k-mesh, spin-polarised): 53 s on 16 vCPUs (AMD EPYC)."]}}